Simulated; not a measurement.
{"formula": "PdNb4S8", "space_group": "P6_3/mmc", "property": "band gap", "method": {"name": "HSE06, without phonons or spin–orbit coupling", "program": "dft", "known_error": "In our tests HSE06 closed several narrow gaps, of up to 0.3 eV, and an optical one of 0.75 eV. A zero can also be false where the real crystal has a lower symmetry."}, "notes": ["The calculation keeps the crystal's symmetry, so it could miss a gap that needs orbitals or charges to order, or atoms to pair."], "structure": {"cell": {"a": 6.725, "c": 12.272}, "sites": [["Pd", "2a", 0, 0, 0], ["Nb", "2b", 0, 0, 0.25], ["Nb", "6h", 0.4924, 0.9848, 0.25], ["S", "4f", "1/3", "2/3", 0.1181], ["S", "12k", 0.1685, 0.337, 0.6261]], "relaxed_in": "r²SCAN", "starting_structure": "a guess, made by putting other elements into another crystal's structure, and relaxing or resizing it with learned potentials"}, "values": {"band_gap_eV": 0.0}, "ground_state": {"method": "r²SCAN", "program": "dft", "energy_above_hull_meV_per_atom": 0, "band_gap_eV": 0.0, "magnetic_order": "none"}, "run_times": {"this_property": ["HSE06 single point with band energies (26 atoms, 48 k-points, bands at 9 k-points): 96 s on 16 vCPUs (AMD EPYC).", "HSE06 single point (26 atoms, 48 k-points): 50 s on 16 vCPUs (AMD EPYC).", "Together these used 39 vCPU-minutes."]}}